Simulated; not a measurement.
{"film": "amorphous In–Ga–Zn oxide (In:Ga:Zn = 3:1:1)", "defect": "one H in an oxygen vacancy", "method": "Plane-wave PAW DFT in VASP 6.6.1, with the potentials In_d, Ga_d_GW, Zn, O and H, at 450 eV, in a periodic amorphous cell of about 72 metal atoms, made self-consistent at the one k-point (¼, ¼, ¼). Each run begins with a rough one in PBEsol, which in a charged cell gives a BRMIX warning, as it starts from neutral atoms. Every run is a single point at a structure that r²SCAN relaxed in our DFT code, in a cell that a learned potential had quenched. A defect's structure is a minimum from a search about one site. It needn't be the lowest there, nor its charge the stable one. The cell has one defect for about 100 O, and a uniform background cancels any charge. Its O are matched to the perfect film's by the least movement, which also names any vacant site, and a distance from the defect is from the nearest of that site and its H. r²SCAN and LAK are meta-GGAs, and HSE06 is a screened hybrid. A quadrupole coupling, as NMR sees it, is C_Q = eQV_zz/h, where V_zz is the largest principal value in size of the electric field gradient at the nucleus, with the atoms at rest and no spin. η is that tensor's asymmetry, from 0 to 1, and near 1 the sign of C_Q means little. Q is 2.85783 for ²H, −25.58 for ¹⁷O, 772 for ¹¹⁵In, 107 for ⁷¹Ga and 122 for ⁶⁷Zn, in mb (Pyykkö, Mol. Phys. 116, 1328, 2018), the last good to 8%. The cores are frozen, so their polarisation is left out. The atoms described are any H, any hydroxyl's O, the nearest metal to any H on metal and, where electrons are trapped, the nearby metal or pair of metals whose spheres gain most s electrons in r²SCAN. Beside an H, those must also match the metals that hold the electrons in our DFT code. If that leaves no O or no metal, the most changed one is added, which is that within 4 Å whose 1s level the defect moves most, up or down. In, Ga and Zn count as bonded to O within 2.65, 2.35 and 2.5 Å, and to H within 2.45, 2.2 and 2.25, and H to O within 1.3.", "film's_making": "The film is modelled by 8 cubic, periodic and stoichiometric cells of 168 atoms, with no surface and no hydrogen of their own. A learned potential cooled each from a melt, at 10 K/ps from 1,900 to 700 K, at no pressure. r²SCAN relaxed the cells to zero pressure, though a cube keeps a shear stress of about 1 GPa, and aged them: it put a vacancy (neutral, and +2) or a proton at each O, or a hydride beside each metal atom, relaxed, undid that and relaxed again, and kept any form that was over 0.04 eV lower with no O–O or metal–metal bond. A wider search can still find lower ones. A sputtered or ALD film isn't made so, and its structure may differ.", "known_errors": "Against PySCF's r²SCAN with all electrons in 11 small molecules, the gradients at In, Ga and Zn were on average 10 to 12% too small with the usual potentials, and 2 to 4% with semicore ones, which free the next s and p shells. With either they were about 4% too small at O, and 3% too large at H. In four cells of amorphous InGaZnO₄, semicore potentials raised In's by 10%, Ga's by 9% and Zn's by 4%. No value here is corrected for that. In five defects' cells with the usual potentials, a cutoff of 600 eV or four k-points moved an element's in r²SCAN by under 1% on average. No larger cell was tried, and no second code has repeated a film.", "lab_check": "Against seven measured couplings of Zn, Ga and O in crystalline oxides and hydroxides, r²SCAN's median miss was 20%, which misses our bar of 15%, LAK's 20% and HSE06's 18%. r²SCAN's were 20 to 26% too small at three Ga, 43% at the one Zn, and up to 17% too large at three O. With semicore potentials, which we tried afterwards, its median miss was 18%. We found none at In or H, or in a film.", "series": "Quadrupole couplings: single H atoms in oxygen vacancies in amorphous In–Ga–Zn oxide (In:Ga:Zn = 3:1:1)", "cell": {"name": "cell 6, site 71", "atoms_with_no_defect": "In42 Ga14 Zn14 O98", "side_Å": 13.04, "film's_density_g/cm³": 6.27}, "charge": "+1", "hydrogen_is": "H on metal", "metals_about_the_vacant_site_in_the_perfect_film": "In2GaZn", "atoms_within_4_Å_of_the_defect_or_described_below,_by_their_numbers_in_this_cell,_xyz_in_Å": "the vacant site: 0.43 -0.29 -0.41; H 167: 0.00 0.00 0.00; Ga 42: -1.17 0.07 -1.08; In 27: -1.16 -1.58 1.24; Zn 63: 1.03 -2.19 -1.61; O 140: 1.49 1.02 1.48; O 72: -0.45 -0.68 -2.57; O 120: -0.52 -2.76 -0.38; Zn 69: -0.28 1.53 2.20; O 112: -2.63 -0.57 -0.16; In 0: 2.67 1.45 -0.11; O 133: -1.02 -0.09 2.67; O 110: 1.41 2.19 -1.62; O 100: -1.66 1.73 -1.69; O 94: 2.22 -0.91 -2.70; O 139: 0.83 -2.26 1.92; In 21: 0.94 0.79 -3.31; O 74: -1.04 2.89 1.09; In 23: 2.34 -0.76 2.25; In 24: -0.55 3.30 -0.96; O 146: 3.78 -0.79 0.77; O 144: 2.32 -3.36 -0.56", "nuclei": [{"nucleus": "²H of atom 167", "is": "an H on metal", "neighbours_(and_how_many_O_each_metal_has)": "Ga at 1.59 Å (3 O), In at 2.32 Å (5 O); nearest O at 2.34 and 2.69 Å", "C_Q_MHz": {"r²SCAN": 0.059, "LAK": 0.061, "HSE06": 0.059}, "η": {"r²SCAN": 0.23, "LAK": 0.23, "HSE06": 0.23}}, {"nucleus": "¹⁷O of atom 133", "is": "the most changed O within 4 Å", "neighbours_(and_how_many_O_each_metal_has)": "Zn at 1.84 Å (4 O), In at 2.01 Å (5 O), In at 2.06 Å (5 O)", "from_the_defect_Å": 2.86, "in_the_perfect_film": "Zn at 1.82 Å (4 O), In at 2.01 Å (5 O), In at 2.07 Å (6 O)", "moved_from_there_Å": 0.71, "in_the_perfect_film_in_r²SCAN": {"C_Q_MHz": 4.17, "η": 0.53}, "C_Q_MHz": {"r²SCAN": 4.02, "LAK": 3.57, "HSE06": 4.3}, "η": {"r²SCAN": 0.43, "LAK": 0.47, "HSE06": 0.44}}, {"nucleus": "⁷¹Ga of atom 42", "is": "the nearest metal to an H on metal", "neighbours": "O at 1.82, 1.83 and 1.84 Å; H at 1.59 Å; nearest metal In at 2.84 Å", "from_the_defect_Å": 1.59, "in_the_perfect_film": "O at 1.82, 1.83, 1.85 and 1.86 Å; nearest metal In at 2.86 Å", "moved_from_there_Å": 0.23, "in_the_perfect_film_in_r²SCAN": {"C_Q_MHz": 18.3, "η": 0.67}, "C_Q_MHz": {"r²SCAN": 16.5, "LAK": 16.4, "HSE06": 16.9}, "η": {"r²SCAN": 0.35, "LAK": 0.35, "HSE06": 0.36}}], "other_atoms_within_4_Å": {"columns": "the atom (and its neighbours), its distance from the defect in Å, C_Q in MHz in the perfect film in r²SCAN, the same here in r²SCAN, LAK and HSE06, and η here in r²SCAN", "rows": ["In 27 (5 O and 1 H, was 6 O) 2.32 -233 -262 -260 -276 0.62", "Zn 63 (5 O) 2.32 16.2 17.1 17.6 17.2 0.44", "O 140 (In3Zn) 2.34 3.90 4.11 3.92 4.19 0.53", "O 72 (InGaZn2, was InGaZn) 2.37 2.95 3.29 3.13 3.43 0.35", "O 120 (In3Zn) 2.65 2.20 3.26 3.09 3.32 0.27", "Zn 69 (4 O) 2.69 -26.2 18.8 18.8 -19.2 0.97", "O 112 (InGa2) 2.69 5.22 4.86 4.45 5.11 0.54", "In 0 (4 O, was 5 O) 2.86 -353 -344 -343 -366 0.55", "O 110 (In4) 2.93 2.27 1.89 1.82 1.95 0.27", "O 100 (InGa2) 2.94 5.00 5.11 4.82 5.28 0.19", "O 94 (In3Zn) 2.97 -1.81 1.39 1.25 1.52 0.98", "O 139 (In4) 3.07 2.66 2.48 2.27 2.63 0.78", "In 21 (5 O) 3.14 326 327 322 348 0.45", "O 74 (In2Zn2) 3.26 3.17 2.27 2.11 2.41 0.21", "In 23 (5 O) 3.31 110 124 121 131 0.92", "In 24 (6 O) 3.48 278 298 295 312 0.41", "O 146 (In3) 3.59 4.10 4.23 3.88 4.50 0.77", "O 144 (In3Zn) 3.61 2.53 2.27 2.15 2.35 0.69"]}, "run_times": ["r²SCAN ground state, with core levels and field gradients, in VASP, 2 runs (168 atoms): 755 to 889 s each on 16 vCPUs (AMD EPYC, Intel Xeon).", "LAK ground state, with core levels and field gradients, in VASP (168 atoms): 840 s on 16 vCPUs (AMD EPYC).", "HSE06 ground state, with core levels and field gradients, in VASP (168 atoms): 3,841 s on 16 vCPUs (AMD EPYC)."]}